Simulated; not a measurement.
{"formula": "SrCrF4", "space_group": "I4/mcm", "property": "magnetic ordering temperature, exchange couplings and magnons", "method": {"name": "r²SCAN+U (U = 1 eV on Cr) fit to collinear orders' energies, with a classical Monte Carlo", "program": "The DFT code and UppASD 6.0.2", "known_error": "On oxides and fluorides with a U it was mostly too low, and came within a quarter of the measured ordering temperature for 7 of 9 in our first test but only 1 of 11 in a second, where it gave 0.1 to 2 times the measured one, and it was far too high for a ferromagnetic iodide."}, "notes": ["These values belong to the calculated collinear order, which may well not be the real one, and another order would have others.", "The couplings are from the energies of collinear orders, with the relaxed crystal held. 14 runs were made, in cells of up to 24 atoms. The k-meshes have 30 to 75 points.", "The Curie–Weiss temperature is much rougher than an ordering temperature, and can have the wrong sign where couplings compete.", "A coupling's neighbours are the number of such pairs that an atom of its first site has, on average.", "With the same couplings, quantum spins S would have mean-field and Curie–Weiss temperatures (S + 1)/S times as large as these classical ones.", "With a U the couplings and magnons may still be too strong. Classical spins order too low, which can hide that in the temperature.", "The remaining notes are on the crystal's structure and ground state.", "In our tests on five chlorides and bromides, the gap in r²SCAN with a U was up to 1.5 eV too narrow. We have tested no fluoride, whose gap may be several eV too narrow.", "r²SCAN+U can choose the wrong magnetic order, or give one to a crystal that really has none."], "caution": "The crystal's structure or ground state is in some doubt; see the notes after the results.", "structure": {"cell": {"a": 5.688, "c": 10.876}, "sites": [["Sr", "4a", 0, 0, 0.25], ["Cr", "4d", 0, 0.5, 0], ["F", "16l", 0.176, 0.676, 0.126]], "relaxed_in": "r²SCAN+U (U = 1 eV on Cr)", "starting_structure": "a measured one from the Crystallography Open Database"}, "values": {"curie_temperature_K": 4.7, "mean_field_temperature_K": 8.0, "curie_weiss_temperature_K": 8.0, "model_keeps_the_order": true, "magnon_bandwidth_meV": 2.1, "spin_wave_stiffness_meV_Å2": 2.1, "exchange_stiffness_pJ_per_m": 0.04, "mean_spins_with_what_they_induce_μB": {"Cr": 4.0}, "chief_couplings": [{"pair": "Cr–Cr", "distance_Å": 4.02, "neighbours": 4, "J_meV": 0.51}, {"pair": "Cr–Cr", "distance_Å": 5.44, "neighbours": 2, "J_meV": 0.03}, {"pair": "Cr–Cr", "distance_Å": 5.69, "neighbours": 4, "J_meV": 0.0}, {"pair": "Cr–Cr", "distance_Å": 6.76, "neighbours": 8, "J_meV": 0.0}, {"pair": "Cr–Cr", "distance_Å": 7.87, "neighbours": 8, "J_meV": 0.0}, {"pair": "Cr–Cr", "distance_Å": 8.04, "neighbours": 2, "J_meV": -0.02}]}, "ground_state": {"method": "r²SCAN+U", "program": "dft", "energy_above_hull_meV_per_atom": 0, "magnetic_order": "ferromagnetic", "kind_of_order_is_decided_in_this_method": false}, "notes_on_the_results": {"notes": ["They are fitted to E = −Σ J e·e over pairs of unit vectors, so a positive J favours parallel spins. There are 7 couplings, out to 8.0 Å, which take in those of longer bonds. The fit misses the energies by 0.00 meV per spin, where those energies span 2.1 meV per spin.", "All of one atom's couplings add up to: Cr +2.06 meV.", "In the model this order is stable against every small turn, so no spiral, canting or other order lies lower.", "The magnons are from linear spin-wave theory without anisotropy. Their stiffness is the geometric mean of three principal values that run from 0.62 to 3.8 meV Å².", "The remaining notes are on the crystal's structure and ground state.", "Learned potentials relaxed some other structures of this formula and put them higher, and DFT didn't calculate them, so one may still be lower.", "The lowest calculated mixture of competing phases rests on the fitted energy of Cr, with which that metal's compounds are usually off by 0.1 eV for each of its atoms, and seldom by over 0.3. Alloys and other metal-rich compounds of Cr are left out in r²SCAN+U, and one of them might lower the mixture.", "The magnetic order is undecided, since the lowest states are too close to rank with confidence.", "The gap depends on the order: in r²SCAN+U and on the same k-points, another state, with opposed spins and no net moment, has a gap that is 0.18 eV wider."]}, "run_times": {"this_property": ["r²SCAN+U single point, 13 runs (spin-polarised): from 11 s (12 atoms, 75 k-points) to 42 s (24 atoms, 32 k-points) on 4 vCPUs, summing to 5.1 min.", "r²SCAN+U single point (24 atoms, 30 k-points, spin-polarised): 11 s on 16 vCPUs (AMD EPYC).", "UppASD, classical Heisenberg Monte Carlo temperature scan with the model's ground state and spin waves (2 spins and 28 couplings per cell, supercells of some thousands of spins): 24 s on 16 vCPUs (AMD EPYC).", "Together these used 30 vCPU-minutes."]}}